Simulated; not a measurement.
{"formula": "KTbTeSe", "space_group": "R3m", "property": "band gap", "method": {"name": "HSE06, without phonons or spin–orbit coupling, but for the values that name the coupling", "program": "our DFT code", "known_error": "In our tests on six semiconductors with 4f electrons in the core, HSE06's gap was narrower than the measured one, mostly an edge of absorption, by 0.35 eV on average and by up to 0.6."}, "notes": ["Real 4f levels can lie within the gap, and absorb light below it.", "Coordinates of k are in the reciprocal axes of the conventional cell.", "The remaining notes are on the crystal's structure and ground state.", "Tb is calculated as trivalent, with its 4f electrons held in the core, so their moment and levels are left out. Its PAW file is pslibrary's, regenerated with an added f projector that was set by agreement with VASP.", "The ground state's values with spin–orbit coupling are our DFT code's without it, plus the changes that VASP finds in r²SCAN, since our DFT code can't add it with our PAW files that hold 4f electrons in the core."], "caution": "The crystal's structure or ground state is in some doubt; see the notes after the results.", "values": {"band_gap_eV": 2.02, "gap_type": "indirect", "valence_top_at": "Γ", "conduction_bottom_at": "zone-boundary point k = (0, 0.5, 1)", "least_direct_gap_eV": 2.95, "least_direct_gap_at": "zone-boundary point k = (0, 0.5, 1)", "band_gap_with_spin_orbit_eV": 1.76, "least_direct_gap_with_spin_orbit_eV": 2.83}, "structure": {"cell": {"a": 4.319, "c": 23.548}, "sites": [["K", "3a", 0, 0, 0], ["Tb", "3a", 0, 0, 0.4894], ["Te", "3a", 0, 0, 0.2327], ["Se", "3a", 0, 0, 0.7592]], "relaxed_in": "r²SCAN+rVV10", "starting_structure": "a calculated one from the Open Quantum Materials Database"}, "ground_state": {"method": "r²SCAN+rVV10", "program": "our DFT code", "energy_above_hull_meV_per_atom": 14, "band_gap_eV": 1.63, "band_gap_with_spin_orbit_eV": 1.37, "magnetic_order_without_4f_moments": "none"}, "notes_on_the_results": {"notes": ["The gap with spin–orbit coupling is HSE06's, less the 0.26 eV that the coupling takes from the gap in VASP's r²SCAN on this structure. That is only an estimate, and may be too wide, since VASP's band edges weren't searched for. The least direct gap with it is estimated in the same way. The coupling can't be added in our DFT code, since our PAW files with 4f electrons in the core are only scalar-relativistic.", "The remaining notes are on the crystal's structure and ground state.", "The ground state's band edges weren't searched for again with spin–orbit coupling, so its gap with that may be too wide."]}, "run_times": {"this_property": ["Our DFT code, HSE06 single point with band energies (4 atoms, 81 k-points, bands at 3 k-points): 26 s on 16 vCPUs (AMD EPYC)."]}}